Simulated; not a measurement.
{"formula": "Ca3Ga3TaSi2O14", "space_group": "P321", "property": "lattice thermal conductivity", "of": {"temperature_K": 600}, "method": {"name": "the phonons' Boltzmann equation with three-phonon, four-phonon and isotope scattering, and wave-like tunnelling between branches, on forces from r²SCAN", "program": "The DFT code, phono3py 4.13 and FourPhonon 1.3, with our own scripts for the force constants", "known_error": "In our tests near 300 K, some in PBEsol, crystals that were too anharmonic for this method or had imaginary modes came out at 0.3 to 4 times the measured value."}, "notes": ["An element's sites are numbered in the order in which the structure lists them.", "Wavevectors q are in the reciprocal axes of the conventional cell.", "The values leave out spin–orbit coupling.", "The remaining notes are on the crystal's structure and ground state.", "In a wide-gap oxide of Ti, V, Nb, Ta, Mo or W, the gap in r²SCAN is typically 0 to 15% below the measured edge of absorption, by our tests."], "caution": "Some of these results are doubtful; see the notes after them.", "structure": {"cell": {"a": 8.105, "c": 4.978}, "sites": [["Ca", "3e", 0.4235, 0, 0], ["Ga", "3f", 0.7448, 0, 0.5], ["Ta", "1a", 0, 0, 0], ["Si", "2d", "1/3", "2/3", 0.5511], ["O", "2d", "1/3", "2/3", 0.2304], ["O", "6g", 0.0846, 0.2252, 0.2361], ["O", "6g", 0.1554, 0.679, 0.6903]], "relaxed_in": "r²SCAN", "starting_structure": "a measured one from the Crystallography Open Database"}, "values": {"conductivity_W_per_m_K": null}, "ground_state": {"method": "r²SCAN", "program": "dft", "energy_above_hull_meV_per_atom": 4, "magnetic_order": "none"}, "notes_on_the_results": {"notes": ["The conductivity isn't settled, since at 600 K the calculated widths of its phonons are on average 24.0% of their frequencies, counting none as over 100%, and we trust this perturbation theory only up to 8%. Without four-phonon scattering, whose calculated rates are unsure once they are so high, the mean width would be 13.9%. The fitted force constants give no imaginary phonon.", "The solution itself came to 1.04 W/(m K), as a mean over directions. That and the figures below may be far off, and count as no values. In our tests, crystals that were too anharmonic mostly came out at 0.4 to 0.9 times their measured conductivities, but CuI at 4 times. The force constants were fitted to the forces in 62 randomly displaced supercells, with Born charges found by perturbation theory with r²SCAN.", "By direction, the solution came to 1.01 W/(m K) in the plane of a and b, and 1.10 along c.", "The heat capacity is 3.03 MJ/(m³ K). In displacements as large as classical thermal motion's, the cubic forces are 21% of the harmonic ones. The strongest bonds set that figure, which says little of a loosely held atom. Over all the modes, most of which carry little heat, the phonons' widths are on average 24.0% of their frequencies, and would be 13.9% without four-phonon scattering. Four-phonon collisions make 29% of the scattering of those that carry the heat.", "Half of the heat is carried by phonons below 262 cm⁻¹, and nine tenths below 674, in a spectrum that reaches 1037 and whose widest gap runs from 723 to 796. Half is carried by free paths of over 0.24 nm, in modes that hold 8.6% of the heat capacity. Half is carried by phonons that are faster than 1.4 km/s, and half by those that live longer than 0.19 ps. These medians follow whichever modes still carry the heat, so more scattering can raise them.", "By frequency, in steps of 100 cm⁻¹ from zero, the shares of the heat are 27, 12, 18, 10, 6, 9, 10, 1, 1 and 3%, with 3% above 1000. By branch, counted from the lowest at each wavevector, the first 6 carry 2, 11, 7, 5, 1 and 1%, and the other 63 together 73%.", "These are the 8 modes with the largest shares of the heat on this mesh of 225 wavevectors, each with its number of equivalent wavevectors, its frequency, speed and lifetime, and their joint share: branch 2 at q = (0, 1/5, 1/9), ×6, 39 cm⁻¹, 3.0 km/s, 0.86 ps, 3.6%; branch 4 at q = (1/5, 0, 0), ×6, 58 cm⁻¹, 4.6 km/s, 0.26 ps, 3.2%; branch 2 at q = (1/5, 0, 1/9), ×6, 37 cm⁻¹, 2.7 km/s, 0.85 ps, 2.9%; branch 3 at q = (0, 0, 1/9), ×2, 50 cm⁻¹, 5.8 km/s, 0.48 ps, 2.5%; branch 2 at q = (1/5, 0, 0), ×6, 28 cm⁻¹, 2.7 km/s, 0.48 ps, 2.0%; branch 2 at q = (0, 1/5, 2/9), ×6, 53 cm⁻¹, 2.8 km/s, 0.39 ps, 1.1%; branch 69 at q = (1/5, 0, 1/9), ×6, 1016 cm⁻¹, 3.3 km/s, 0.24 ps, 0.5%; branch 69 at q = (0, 1/5, 1/9), ×6, 1017 cm⁻¹, 3.3 km/s, 0.24 ps, 0.5%. The modes nearest Γ also stand for the longer waves that the mesh misses, so their shares, and those of the lowest frequencies, depend on the mesh. The four-phonon rates are sampled at random, so the lifetime and share of a mode that is scattered mostly that way can be far off.", "It would be 8% higher without four-phonon scattering, the same with one isotope of each element, and the same by relaxation times, which treat every collision as resisting the flow. Tunnelling between modes gives 87% of it, or 0.90 W/(m K), which is left out of the shares of the heat above. In grains of 100 nm, whose walls scatter every phonon, it is 1.04 W/(m K), or 100% as much. Of the heat in those grains, tunnelling aside, half is carried below 262 cm⁻¹ and nine tenths below 675, and the lowest three branches carry 20%. With the bulk crystal's tunnelling, the conductivity within such a grain is 1.01 W/(m K) along a, 1.01 along b and 1.09 along c. Tunnelling isn't calculated again for the mean values without four-phonon scattering, with one isotope of each element and in grains, but is held at 0.90 W/(m K).", "By the fitted force constants, the lowest optical mode at Γ is 47 cm⁻¹, with 76% of its kinetic energy on O (73% on O3) and 18% on Ca; and the lowest mode of the waves that double the cell, at M, is 34 cm⁻¹, with 47% of its kinetic energy on Ca, 21% on O (10% on O2), 17% on Ga and 14% on Ta. Under 40 cm⁻¹ the fit can be off by tens of cm⁻¹, and can hide a weak instability.", "At 600 K its phonons are strongly damped. Heat then also shifts their frequencies, which is left out, and can change the value by a third or more.", "A separate calculation of its harmonic spectrum, by frozen waves, found no imaginary mode at its own wavevectors."]}, "run_times": {"this_property": ["Drawing of randomly displaced supercells: 2 s on 4 vCPUs (AMD EPYC).", "r²SCAN single point, 55 runs: from 11 s (69 atoms, 4 k-points) to 78 s (115 atoms, 4 k-points) on 4 vCPUs, summing to 30 min.", "r²SCAN single point, 4 runs (115 atoms): from 3 s (2×2×2 k-mesh) to 3 s (6 k-points) on one H100 GPU, summing to 13 s.", "r²SCAN single point, 7 runs: from 8 s (92 atoms, 4 k-points) to 34 s (115 atoms, 4 k-points) on 16 vCPUs, summing to 1.9 min.", "r²SCAN DFPT permittivity and Born charges with their ground state (23 atoms, 36 k-points, further k-points of its own for the field's response): 72 s on 4 vCPUs (Intel Xeon Platinum 8375C).", "phono3py and FourPhonon, phonon Boltzmann transport with three-phonon scattering and randomly sampled four-phonon processes, after a fit of force constants to given forces (23 atoms, 225 three-phonon q-points): 3.3 min on 16 vCPUs (Intel Xeon).", "Together these used 3.5 vCPU-hours and 13 s of an H100."]}}